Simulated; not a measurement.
{"step": "CH3CH* + O* → CH3C* + OH*", "face": "Ni(111)", "about": "Part of a network of reactions for the thermal atomic layer deposition of Ni on itself. The slab was cut from the crystal at rev-vdW-DF2's lattice (a = 3.497 Å), and is 6.1 Å thick, with its lowest 50% of atoms held. It's a magnet in rev-vdW-DF2, with up to 0.7 μB on an atom, and the learned potentials that proposed its structures take no spin. In rev-vdW-DF2's tests of this slab with Cl, CO and an adatom, a finer k-mesh than the energies' moved an energy of adsorption by up to 0.01 eV (0.8%), a wider cell (where the site was the same) by 0.007 eV (0.4%), and more held layers by 0.01 eV (0.6%), where the percentages are of those energies' mean size. r²SCAN+rVV10 makes the clean slab a stronger magnet than rev-vdW-DF2 does (0.81 μB an atom against 0.65), and can stand apart on it: counted from CH₄ and H₂, it puts a C atom 0.48 eV higher, against at most 0.13 on the pure metals without spin.", "method": "Plane-wave PAW DFT in our DFT code. rev-vdW-DF2 made the structures and vibrations, from starts that learned potentials proposed, and r²SCAN+rVV10, optB88-vdW and RPBE are single points on those structures. optB88-vdW is close kin to rev-vdW-DF2, so their agreement shows little, and RPBE has no dispersion, so it binds large fragments too weakly. A star marks what is adsorbed. Each fragment is alone in its cell on a clean face, where a film that grows is crowded and rough. Energies are electronic, with no zero-point energy unless they say so. The slab is Ni64, with its lowest 32 atoms held, in a cell of 0.85 nm² by 22.5 Å, with a dipole correction. Its k-mesh is 2×2 shifted for structures and 3×3 shifted for energies, which are extrapolated from a Gaussian smearing of 0.2 eV. Each energy had a search for lower electronic states. rev-vdW-DF2's also tested for a magnet, and the other methods have spin only where it found one. Wavenumbers are with the slab held still, so by the reduced mass the stretch of a bond to one of its atoms is too low, by up to about half where that atom is much the lighter. Reactants and products are each at their lowest found, and apart, from runs that aren't among those timed here. Atoms count as bonded within 1.22 times the sum of their covalent radii plus 0.1 Å, and hollows of different stacking aren't told apart.", "search": "The learned potential PET-MAD began 18 scans and 40 guesses with the bonds half made, and refined the lowest, which it also tried at 24 other places. Another learned potential climbed from 32 copies of the lowest tops. DFT tried 2 of the lowest paths, and a lower one may exist. Moves between sites and conformers are taken to be faster than the step. One calculator jumped between all these structures, which is the likely cause of any warning on its trajectory's energy.", "known_errors": ["Against 15 barriers of small molecules on Ru, Rh, Ir and NiAl, derived from measurements (three are those of functionals that match molecular beams, one of them RPBE), the mean absolute error was 0.41 eV (46% of the mean size) in rev-vdW-DF2, 0.50 (55%) in r²SCAN+rVV10, 0.35 (39%) in optB88-vdW and 0.16 (18%) in RPBE. On average rev-vdW-DF2 put the 7 from the gas 0.56 eV (77%) too low, the 5 splittings on the surface 0.29 eV (31%) too low and the 3 recombinations 0.28 eV (22%) too high. In rev-vdW-DF2, 29 differences between them of over 0.2 eV (0.87 on average) were 58% off, and 86% had the right sign. So rev-vdW-DF2 missed our pass mark (0.2 eV and 25%, with differences under 50% off and 85% right in sign). RPBE met it. Trends between faces are barely tested. No measured case had a halogen, a precursor or a large ligand, or was on Mo or a silicide.", "A random 162 steps were searched again on PET-MAD alone, about three times as hard and from another seed. In rev-vdW-DF2 its top was over 0.1 eV lower (about 14% of a typical barrier) in 24, and that much higher in 11. Only 10 of the lower ones were converged saddles that lead to the products, and those were at most 0.5 eV lower.", "As a test of the program alone, VASP made r²SCAN+rVV10 single points on the same structures for 1099 steps of smaller fragments without spin. Its barriers differed from our DFT code's by a mean 0.004 eV (0.6% of their mean size), and by at most 0.03."], "outcome": "The top is a saddle that was converged on DFT's forces, with a negative curvature along its mode. DFT relaxations from its two sides gave the structures before and after it. Those could stop at 0.05 eV/Å, so either may be a shelf and no true minimum.", "top_above_the_reactants_eV": {"rev-vdW-DF2": 1.1, "r²SCAN+rVV10": 1.12, "optB88-vdW": 1.13, "RPBE": 1.11, "range": "0.03 eV, 3% of their mean size (0.03 eV without RPBE)"}, "reaction_energy_eV": {"rev-vdW-DF2": -0.41, "r²SCAN+rVV10": -0.49, "optB88-vdW": -0.43, "RPBE": -0.41, "range": "0.08 eV, 18% of their mean size (0.08 eV without RPBE)", "signs": "agree"}, "rates": {"about": "By transition-state theory, at kT/h over the highest in free energy of the top and the two sides, with no tunnelling, diffusion or count of equivalent paths. Where two fragments meet, a constant is per site, and is to be multiplied by both coverages. The adsorbate's atoms vibrate harmonically on a rigid slab, with imaginary modes and those under 50 cm⁻¹ raised to that, which understates the entropy of what is loosely bound.", "°C": [200, 300, 400], "forward": {"rev-vdW-DF2_zero_point_change_to_the_top_eV": -0.13, "rev-vdW-DF2_prefactor_over_the_top_at_300_°C_per_s": "1.4e+13", "log10_rate_constant_per_s": {"rev-vdW-DF2": [2.7, 4.6, 5.9], "r²SCAN+rVV10": [2.4, 4.4, 5.7], "optB88-vdW": [2.4, 4.3, 5.7], "RPBE": [2.5, 4.5, 5.8], "range": [0.3, 0.3, 0.2], "range_without_RPBE": [0.3, 0.3, 0.2]}}, "backward": {"rev-vdW-DF2_zero_point_change_to_the_top_eV": -0.14, "rev-vdW-DF2_prefactor_over_the_top_at_300_°C_per_s": "5.1e+12", "log10_rate_constant_per_s": {"rev-vdW-DF2": [-1.8, 0.7, 2.5], "r²SCAN+rVV10": [-3.0, -0.2, 1.7], "optB88-vdW": [-2.4, 0.3, 2.2], "RPBE": [-2.0, 0.6, 2.4], "range": [1.2, 0.9, 0.8], "range_without_RPBE": [1.2, 0.9, 0.8]}}}, "in_rev-vdW-DF2": {"apart": {"CH3CH*": "C to 3 Ni; H to 1 Ni", "O*": "O to 3 Ni", "CH3C*": "C to 3 Ni", "OH*": "O to 3 Ni"}, "along_the_path": {"before": {"eV_against_the_top_on_the_structures_mesh": -1.06, "parting_C1–H2_Å": 1.18, "forming_H2–O7_Å": 3.04, "bonded": "C to 3 Ni; H to 1 Ni; O to 3 Ni"}, "top": {"eV_against_the_top_on_the_structures_mesh": 0.0, "parting_C1–H2_Å": 1.41, "forming_H2–O7_Å": 1.38, "bonded": "C to 3 Ni; H to 1 Ni; O to 3 Ni"}, "after": {"eV_against_the_top_on_the_structures_mesh": -1.3, "parting_C1–H2_Å": 3.98, "forming_H2–O7_Å": 0.97, "bonded": "C to 3 Ni; O to 3 Ni"}}, "at_the_top": {"bonds_to_the_slab_Å": {"C1–Ni(s)": [1.87, 1.88, 1.99], "H2–Ni(s)": [1.65], "O7–Ni(s)": [1.86, 1.86, 2.1]}, "own_bonds_Å": {"C1–C3": 1.51, "C3–H4": 1.1, "C3–H5": 1.1, "C3–H6": 1.1}, "bader_charge_e": -0.98, "bader_charges_e": {"C1": -0.51, "H2": 0.29, "C3": 0.03, "H4": 0.03, "H5": 0.03, "H6": 0.04, "O7": -0.9}, "work_function_eV": {"clean": 5.33, "with_it": 4.89}, "d_band_centre_of_the_bonded_atoms_when_clean_eV": -1.46, "moment_of_the_cell_μB": {"clean": 41.45, "with_it": 40.14}, "largest_move_of_a_slab_atom_Å": 0.13, "wavenumbers_cm-1": "1453i 115 127 158 216 336 389 399 463 491 641 941 964 1048 1328 1394 1402 1546 2910 2966 2997", "structure_Å": "C1 0.00 0.00 1.35; H2 -1.40 0.04 1.53; C3 0.41 -0.01 2.80; H4 1.46 -0.31 2.91; H5 -0.22 -0.71 3.38; H6 0.28 0.99 3.23; O7 -2.75 -0.09 1.31; Ni(s) 1.13 0.77 0.07; Ni(s) -0.09 -1.40 0.09; Ni(s) -1.30 0.83 0.10; Ni(s) -2.63 -1.46 0.05; Ni(s) -3.87 0.78 0.10"}}, "run_times": ["a search for a fragment's poses with the learned potential PET-MAD (70 atoms): 127 s on 16 vCPUs (AMD EPYC).", "a search for a step's saddles with the learned potential PET-MAD (71 atoms): 1,657 s on 16 vCPUs (Intel Xeon).", "rev-vdW-DF2 search for a saddle and its ends in our DFT code, with the learned potential PET-MAD choosing the steps (71 atoms): 1,130 s on 16 vCPUs (AMD EPYC).", "rev-vdW-DF2 relaxation of a slab in our DFT code (64 atoms): 78 s on 16 vCPUs (AMD EPYC).", "rev-vdW-DF2 single point on a slab in our DFT code, with a search for lower electronic states, 3 runs (64 to 71 atoms): 145 to 168 s each on 16 vCPUs (AMD EPYC, Intel Xeon).", "r²SCAN+rVV10 single point on a slab in our DFT code, with a search for lower electronic states, 2 runs (64 to 71 atoms): 446 to 550 s each on 16 vCPUs (AMD EPYC, Intel Xeon).", "optB88-vdW single point on a slab in our DFT code, with a search for lower electronic states, 2 runs (64 to 71 atoms): 158 to 349 s each on 16 vCPUs (AMD EPYC, Intel Xeon).", "RPBE single point on a slab in our DFT code, with a search for lower electronic states, 2 runs (64 to 71 atoms): 265 to 316 s each on 16 vCPUs (Intel Xeon).", "searches for saddles and their ends with a learned potential, and not DFT (71 atoms): 32 s on one shared H100.", "rev-vdW-DF2 force constants of an adsorbate by finite differences in our DFT code, 2 runs (71 atoms): 571 to 1,557 s each on 16 vCPUs (Intel Xeon)."]}